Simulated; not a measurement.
{"formula": "Pd7ZnAs2", "space_group": "I4/mmm", "property": "plasma frequency and Fermi velocity", "method": {"name": "r²SCAN", "program": "The DFT code and BoltzTraP2 26.3.1", "known_error": "In our tests on 28 metals, its plasma frequencies missed the measured ones by 13% in the median and were mostly too high, most of all in the magnets Fe and FeSn, at 1.7 and 2.6 times the measured."}, "notes": ["BoltzTraP2 interpolated the bands from 302 irreducible k-points. The sums over the Fermi surface are at 300 K, without spin–orbit coupling. The plasma frequency is Drude's, unscreened. All electrons are taken to have one mean free path λ, which isn't calculated. Correlations that make electrons heavier are left out."], "values": {"plasma_frequency_eV": 4.66, "rms_fermi_velocity_1e5_m_per_s": 6.16, "resistivity_times_mean_free_path_1e-16_ohm_m2": 15.4, "lowest_plasma_frequency_eV": 4.31, "highest_plasma_frequency_eV": 5.3, "resistivity_times_mean_free_path_along_best_axis_1e-16_ohm_m2": 12.0, "resistivity_times_mean_free_path_along_worst_axis_1e-16_ohm_m2": 18.0}, "structure": {"cell": {"a": 3.986, "c": 19.913}, "sites": [["Pd", "2a", 0, 0, 0], ["Pd", "4d", 0, 0.5, 0.25], ["Pd", "8g", 0, 0.5, 0.0959], ["Zn", "2b", 0, 0, 0.5], ["As", "4e", 0, 0, 0.169]], "relaxed_in": "r²SCAN", "starting_structure": "a calculated one from the Alexandria database"}, "ground_state": {"method": "r²SCAN", "program": "dft", "energy_above_hull_meV_per_atom": 18, "magnetic_order": "none"}, "notes_on_the_results": {"notes": ["The plasma frequency is 4.31 eV in the ab plane and 5.30 along c, with a root mean square of 4.66. On their own k-mesh, these sums have 0.35 states per eV and atom at the Fermi level.", "The resistivity times λ is 18.0 × 10⁻¹⁶ Ω m² in the ab plane and 12.0 along c, with a harmonic mean of 15.4."]}, "run_times": {"this_property": ["r²SCAN single point with band energies (10 atoms, 288 k-points, bands at 60 k-points): 22 s on 4 vCPUs (AMD EPYC).", "r²SCAN single point with band energies, 4 runs (10 atoms, 288 k-points): from 10 s to 24 s (both of those: bands at 320 k-points) on 16 vCPUs (AMD EPYC), summing to 61 s.", "BoltzTraP2, band interpolation and Boltzmann transport, 3 runs (10 atoms, 7 bands): from 5 s (157 irreducible k-points) to 6 s (302 irreducible k-points) on 4 vCPUs (AMD EPYC), summing to 17 s.", "Together these used 19 vCPU-minutes."]}}